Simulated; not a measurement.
{"formula": "Y12Co6Al", "space_group": "Im-3", "property": "Bader charges", "method": {"name": "r²SCAN, with Bader's analysis of the density", "program": "our DFT code", "known_error": "In our tests on over 100 crystals, our DFT code's and VASP's mean charges of an element differed by 0.01 e in the median, and by about 0.3 e at most, in perchlorates, where our DFT code's match a calculation with all the electrons."}, "notes": ["A Bader charge is not an oxidation state: in a salt it's usually smaller, and in an alloy it also counts how the atoms share the space.", "Our own script averages the atoms' charges, and gives any maximum of the density on a bond between two like atoms of a non-metal or metalloid to those atoms.", "Electrons between the atoms, as in an electride, count as an atom's unless the density has a maximum there.", "The remaining notes are on the crystal's structure and ground state.", "r²SCAN puts the magnetic metals Cr, Fe and Co too low in energy beside many of their compounds, so one that has been made can seem unstable, most of all where that element is among its competing phases.", "r²SCAN can give a metal moments that are too large, or that the real one lacks, and can choose the wrong order."], "structure": {"cell": {"a": 9.713}, "sites": [["Y", "24g", 0, 0.1905, 0.3006], ["Co", "12e", 0.1116, 0, 0.5], ["Al", "2a", 0, 0, 0]], "relaxed_in": "r²SCAN", "starting_structure": "a calculated one from the Alexandria database"}, "values": {"mean_charges_e": {"Y": 1.24, "Co": -1.83, "Al": -2.49}, "mean_basin_volumes_Å3": {"Y": 20.1, "Co": 26.2, "Al": 45.6}, "electrons_outside_the_atoms_per_formula_unit": 1.34}, "ground_state": {"method": "r²SCAN", "program": "our DFT code", "energy_above_hull_meV_per_atom": 19, "magnetic_order": "ferrimagnetic"}, "notes_on_the_results": {"notes": ["The density has maxima away from the nuclei, whose 1.34 electrons per formula unit belong to no atom.", "The basins leave out 3% of the cell, where the density is under 0.001 electrons per bohr³ or belongs to no atom."]}, "run_times": {"this_property": ["Our DFT code, r²SCAN single point with Bader charges (19 atoms, 6×6×6 k-mesh, spin-polarised): 62 s on 16 vCPUs (AMD EPYC)."]}}